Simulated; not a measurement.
{"formula": "C10H16Cl6", "space_group": "C2/c", "property": "spin–orbit splittings at the band edges", "method": {"name": "r²SCAN with spin–orbit coupling", "program": "dft", "known_error": "In our tests on 11 semiconductors with no atom heavier than tellurium, r²SCAN's split-off energies were typically 5% under the measured ones (in Carrier and Wei, arXiv:cond-mat/0403409), while its gaps are usually too narrow, and its spin splittings have had only one test against measurement (Sakano et al., arXiv:1205.3005)."}, "notes": ["The bands, and so the gap, were made self-consistent with spin–orbit coupling, with no atom moved.", "The crystal has an inversion, which with time reversal keeps every level twofold, so no band's spins are split.", "Coordinates of k are in the reciprocal axes of the conventional cell.", "The remaining notes are on the crystal's structure and ground state.", "In a crystal of molecules, the gap in r²SCAN+rVV10 was typically 35 to 45% narrower than by G₀W₀ in our tests."], "values": {"r²SCAN_gap_without_the_coupling_eV": 5.74, "r²SCAN_gap_with_the_coupling_eV": 5.74, "valence_top_at": "zone-boundary point k = (0.5, 0.5, −0.5)", "conduction_bottom_at": "zone-boundary point k = (1, 0, 0)", "valence_spin_splitting_meV": 0, "valence_spin_splitting_coefficient_α_eV_Å": 0, "conduction_spin_splitting_meV": 0, "conduction_spin_splitting_coefficient_α_eV_Å": 0}, "structure": {"cell": {"a": 10.676, "b": 4.984, "c": 26.63, "beta": 91.07}, "sites": [["C", "8f", -0.0025, 0.1923, 0.085], ["C", "8f", 0.0248, 0.0821, 0.3227], ["C", "8f", 0.0426, 0.0584, 0.2276], ["C", "8f", 0.064, 0.1413, 0.1348], ["C", "8f", 0.083, 0.2297, 0.0411], ["H", "8f", 0.0307, 0.267, 0.0063], ["H", "8f", 0.0654, 0.0259, 0.4243], ["H", "8f", 0.0795, 0.0993, 0.8305], ["H", "8f", 0.0912, 0.2484, 0.3191], ["H", "8f", 0.1062, 0.2283, 0.2328], ["H", "8f", 0.1233, 0.3139, 0.1443], ["H", "8f", 0.1262, -0.0304, 0.129], ["H", "8f", 0.142, 0.0527, 0.0371], ["Cl", "8f", 0.1063, 0.4819, 0.4108], ["Cl", "8f", 0.1455, 0.2325, 0.7289], ["Cl", "8f", 0.1875, 0.4906, 0.5495]], "relaxed_in": "r²SCAN+rVV10", "starting_structure": "a measured one from the Crystallography Open Database"}, "ground_state": {"method": "r²SCAN+rVV10", "program": "dft", "energy_above_hull_meV_per_atom": 72, "magnetic_order": "none"}, "notes_on_the_results": {"notes": ["Without the coupling, neither edge is a threefold level that lies clear of the other bands, so no split-off energy is given."]}, "run_times": {"this_property": ["r²SCAN single point, 2 runs (64 atoms): 8 s (25 k-points) and 25 s (60 k-points) on 16 vCPUs (Intel Xeon).", "r²SCAN single point with band energies, 2 runs (64 atoms, 25 k-points): 23 s (bands at 41 k-points) and 23 s (bands at 24 k-points) on 16 vCPUs (Intel Xeon).", "r²SCAN+SOC single point with band energies (64 atoms, 25 k-points, with a search for the band edges over many further k-points): 38 s on 16 vCPUs (Intel Xeon).", "Together these used 31 vCPU-minutes."]}}